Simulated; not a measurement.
{"step": "NH2* + O* → NH* + OH*", "face": "Al₃Ta(110)", "about": "Part of a network of reactions for the thermal atomic layer deposition of Al3Ta on itself. The slab was cut from the crystal at rev-vdW-DF2's lattice (a = 3.846, c = 8.550 Å), and is 8.1 Å thick, with its lowest 57% of atoms held and Al outermost. In rev-vdW-DF2 it had the lowest surface energy of 23 endings of 9 low-index faces that aren't polar, each in its smallest cell, at chemical potentials midway between those of the film's equilibria with its two neighbouring solids. In rev-vdW-DF2's tests of this slab with Cl, CO and an adatom, a finer k-mesh than the energies' moved an energy of adsorption by up to 0.01 eV (0.7%), a wider cell (where the site was the same) by 0.01 eV (0.6%), and more held layers by 0.04 eV (2.3%), where the percentages are of those energies' mean size.", "method": "Plane-wave PAW DFT in our DFT code. rev-vdW-DF2 made the structures and vibrations, from starts that learned potentials proposed, and r²SCAN+rVV10, optB88-vdW and RPBE are single points on those structures. optB88-vdW is close kin to rev-vdW-DF2, so their agreement shows little, and RPBE has no dispersion, so it binds large fragments too weakly. A star marks what is adsorbed. Each fragment is alone in its cell on a clean face, where a film that grows is crowded and rough. Energies are electronic, with no zero-point energy unless they say so. The slab is Al66Ta18, with its lowest 48 atoms held, in a cell of 1.40 nm² by 22.5 Å, with a dipole correction. Its k-mesh is 2×2 shifted for structures and 3×3 for energies, which are extrapolated from a Gaussian smearing of 0.2 eV. Each energy had a search for lower electronic states. rev-vdW-DF2's also tested for a magnet, and the other methods have spin only where it found one. Wavenumbers are with the slab held still, so by the reduced mass the stretch of a bond to one of its atoms is too low, by up to about half where that atom is much the lighter. Reactants and products are each at their lowest found, and apart, from runs that aren't among those timed here. Atoms count as bonded within 1.22 times the sum of their covalent radii plus 0.1 Å, and hollows of different stacking aren't told apart.", "search": "The learned potential PET-MAD began 18 scans and 40 guesses with the bonds half made, and refined the lowest, which it also tried at 24 other places. Another learned potential climbed from 32 copies of the lowest tops. DFT tried 3 of the lowest paths, and a lower one may exist. Moves between sites and conformers are taken to be faster than the step. One calculator jumped between all these structures, which is the likely cause of any warning on its trajectory's energy.", "known_errors": ["Against 15 barriers of small molecules on Ru, Rh, Ir and NiAl, derived from measurements (three are those of functionals that match molecular beams, one of them RPBE), the mean absolute error was 0.41 eV (46% of the mean size) in rev-vdW-DF2, 0.50 (55%) in r²SCAN+rVV10, 0.35 (39%) in optB88-vdW and 0.16 (18%) in RPBE. On average rev-vdW-DF2 put the 7 from the gas 0.56 eV (77%) too low, the 5 splittings on the surface 0.29 eV (31%) too low and the 3 recombinations 0.28 eV (22%) too high. In rev-vdW-DF2, 29 differences between them of over 0.2 eV (0.87 on average) were 58% off, and 86% had the right sign. So rev-vdW-DF2 missed our pass mark (0.2 eV and 25%, with differences under 50% off and 85% right in sign). RPBE met it. Trends between faces are barely tested. No measured case had a halogen, a precursor or a large ligand, or was on Mo or a silicide.", "A random 162 steps were searched again on PET-MAD alone, about three times as hard and from another seed. In rev-vdW-DF2 its top was over 0.1 eV lower (about 14% of a typical barrier) in 24, and that much higher in 11. Only 10 of the lower ones were converged saddles that lead to the products, and those were at most 0.5 eV lower.", "As a test of the program alone, VASP made r²SCAN+rVV10 single points on the same structures for 1099 steps of smaller fragments without spin. Its barriers differed from our DFT code's by a mean 0.004 eV (0.6% of their mean size), and by at most 0.03."], "outcome": "The top is a saddle that was converged on DFT's forces, with a negative curvature along its mode. DFT relaxations from its two sides gave the structures before and after it. Those could stop at 0.05 eV/Å, so either may be a shelf and no true minimum.", "top_above_the_reactants_eV": {"rev-vdW-DF2": 1.05, "r²SCAN+rVV10": 1.22, "optB88-vdW": 1.09, "RPBE": 1.04, "range": "0.18 eV, 16% of their mean size (0.17 eV without RPBE)"}, "reaction_energy_eV": {"rev-vdW-DF2": 0.39, "r²SCAN+rVV10": 0.4, "optB88-vdW": 0.42, "RPBE": 0.4, "range": "0.03 eV, 7% of their mean size (0.03 eV without RPBE)", "signs": "agree"}, "rates": {"about": "By transition-state theory, at kT/h over the highest in free energy of the top and the two sides, with no tunnelling, diffusion or count of equivalent paths. Where two fragments meet, a constant is per site, and is to be multiplied by both coverages. The adsorbate's atoms vibrate harmonically on a rigid slab, with imaginary modes and those under 50 cm⁻¹ raised to that, which understates the entropy of what is loosely bound.", "°C": [200, 300, 400], "forward": {"rev-vdW-DF2_zero_point_change_to_the_top_eV": -0.15, "rev-vdW-DF2_prefactor_over_the_top_at_300_°C_per_s": "4.0e+12", "log10_rate_constant_per_s": {"rev-vdW-DF2": [2.9, 4.6, 5.8], "r²SCAN+rVV10": [1.1, 3.2, 4.6], "optB88-vdW": [2.5, 4.3, 5.5], "RPBE": [3.1, 4.8, 6.0], "range": [2.0, 1.6, 1.4], "range_without_RPBE": [1.8, 1.4, 1.2]}}, "backward": {"rev-vdW-DF2_zero_point_change_to_the_top_eV": -0.12, "rev-vdW-DF2_prefactor_over_the_top_at_300_°C_per_s": "3.5e+12", "log10_rate_constant_per_s": {"rev-vdW-DF2": [6.7, 7.7, 8.4], "r²SCAN+rVV10": [5.1, 6.4, 7.3], "optB88-vdW": [6.6, 7.6, 8.4], "RPBE": [7.0, 8.0, 8.7], "range": [1.9, 1.6, 1.4], "range_without_RPBE": [1.6, 1.3, 1.1]}}}, "in_rev-vdW-DF2": {"apart": {"NH2*": "N to 2 Al", "O*": "O to 2 Al and 1 Ta", "NH*": "N to 2 Al and 1 Ta", "OH*": "O to 2 Al"}, "along_the_path": {"before": {"eV_against_the_top_on_the_structures_mesh": -0.86, "parting_N1–H3_Å": 1.03, "forming_H3–O4_Å": 2.98, "bonded": "N to 2 Al; O to 2 Al"}, "top": {"eV_against_the_top_on_the_structures_mesh": 0.0, "parting_N1–H3_Å": 1.52, "forming_H3–O4_Å": 1.14, "bonded": "N to 2 Al; O to 2 Al"}, "after": {"eV_against_the_top_on_the_structures_mesh": -0.71, "parting_N1–H3_Å": 4.09, "forming_H3–O4_Å": 0.98, "bonded": "N to 2 Al and 1 Ta; O to 2 Al"}}, "at_the_top": {"bonds_to_the_slab_Å": {"N1–Al(s)": [1.92, 1.92], "O4–Al(s)": [1.86, 1.87]}, "own_bonds_Å": {"N1–H2": 1.03, "H3–O4": 1.14}, "bader_charge_e": -2.55, "bader_charges_e": {"N1": -1.84, "H2": 0.34, "H3": 0.56, "O4": -1.6}, "work_function_eV": {"clean": 4.01, "with_it": 4.12}, "largest_move_of_a_slab_atom_Å": 0.24, "wavenumbers_cm-1": "648i 218 391 432 433 489 648 743 821 1300 1359 3343", "structure_Å": "N1 0.00 0.00 1.36; H2 0.00 -0.40 2.31; H3 0.00 1.52 1.39; O4 0.00 2.65 1.23; Al(s) -1.36 -0.65 0.18; Al(s) 1.36 -0.65 0.18; Al(s) 1.34 3.34 0.14; Al(s) -1.35 3.34 0.14"}}, "run_times": ["a search for a fragment's poses with the learned potential PET-MAD (87 atoms): 96 s on 16 vCPUs (AMD EPYC).", "a search for a step's saddles with the learned potential PET-MAD (88 atoms): 391 s on 16 vCPUs (AMD EPYC).", "rev-vdW-DF2 search for a saddle and its ends in our DFT code, with the learned potential PET-MAD choosing the steps, 2 runs (88 atoms): 770 to 1,166 s each on 16 vCPUs (Intel Xeon).", "rev-vdW-DF2 relaxation of a slab in our DFT code (84 atoms): 35 s on 16 vCPUs (AMD EPYC).", "rev-vdW-DF2 single point on a slab in our DFT code, with a search for lower electronic states, 3 runs (84 to 88 atoms): 15 to 733 s each on 16 vCPUs (AMD EPYC, Intel Xeon).", "r²SCAN+rVV10 single point on a slab in our DFT code, with a search for lower electronic states, 2 runs (84 to 88 atoms): 89 to 236 s each on 16 vCPUs (AMD EPYC, Intel Xeon).", "optB88-vdW single point on a slab in our DFT code, with a search for lower electronic states, 2 runs (84 to 88 atoms): 42 to 43 s each on 16 vCPUs (AMD EPYC).", "RPBE single point on a slab in our DFT code, with a search for lower electronic states, 2 runs (84 to 88 atoms): 25 to 32 s each on 16 vCPUs (AMD EPYC).", "searches for saddles and their ends with a learned potential, and not DFT (88 atoms): 15 s on one shared H100.", "rev-vdW-DF2 force constants of an adsorbate by finite differences in our DFT code (88 atoms): 377 s on 16 vCPUs (AMD EPYC)."]}